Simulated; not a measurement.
{"formula": "SiP2", "space_group": "Pbam", "property": "point defect", "of": {"defect": "interstitial H"}, "method": {"name": "r²SCAN+rVV10 supercell at one k-point, searched from several starting structures in PBEsol, corrected for its size, and set against HSE06's band edges", "program": "VASP 6.6.1, with our DFT code for the band edges and the permittivity, and pydefect 0.10.1 for the correction", "known_error": "This sort of defect wasn't checked systematically, but donors' levels deeper than 0.1 eV were 0.4 eV from measured ones on average, and anion vacancies' 0.6 eV; formation energies were 0.5 eV off for Schottky and Frenkel pairs, nearly all in halides, and a like calculation of neutral oxygen vacancies was 0.8 eV off."}, "notes": ["Charges from +1 to −1 were calculated, in a supercell of 72 atoms whose images lie 9.9 Å apart. There, at one mean-value k-point, away from Γ, VASP relaxed 13 defect structures with PBEsol, and then, with r²SCAN+rVV10, the best at each charge that the defect held. A relaxation stops, often at its first step in the second functional, once it is predicted to gain under 4 meV more in the first or 8 meV in the second, and that gain is counted. One that runs out of steps may have up to 50 meV left. The size correction (after Kumagai and Oba) uses a static permittivity of 7.4 to 10.9 by axis.", "H₂ is taken as no richer than at 1000 K and 1 bar, and all else is at 0 K.", "Only its likeliest places were calculated, so a lower one may have been missed. Only the nearest neighbours are listed, so longer bonds may be left out.", "The remaining notes are on the crystal's structure and ground state.", "The gap in r²SCAN+rVV10 is typically 20 to 30% too narrow, by our tests."], "values": {"host_band_gap_eV": 1.88, "stable_charges": [1, -1], "transition_levels": [{"charges": "+1/-1", "above_valence_band_eV": 1.39, "below_conduction_band_eV": 0.49}], "formation_energy_with_fermi_level_at_valence_band_top_eV": {"+1": 0.2, "0": 1.69, "-1": 2.98}, "formation_energy_with_fermi_level_in_mid_gap_eV": 1.13, "growth_for_these_energies": {"favours_the_defect": "most", "chemical_potentials_from_elements_at_0_K_eV": {"H": -0.71}, "in_equilibrium_with": ["H₂ gas at 1000 K and 1 bar"]}, "capture_of_a_carrier": {"charge_before": -1, "captures": "hole", "zero_phonon_line_eV": 1.29, "relaxation_energy_eV": 0.28, "mean_phonon_energy_meV": 58, "huang_rhys_factor": 4.7, "classical_barrier_to_nonradiative_capture_eV": 0.93, "emission_peak_if_radiative_eV": 1.01, "emission_width_at_300_K_eV": 0.33}}, "structure": {"cell": {"a": 9.917, "b": 14.535, "c": 3.439}, "sites": [["Si", "4g", 0.093, 0.1505, 0], ["Si", "4h", 0.1895, 0.7661, 0.5], ["P", "4g", 0.1709, 0.2959, 0], ["P", "4g", 0.2277, 0.5529, 0], ["P", "4h", 0.0422, 0.8849, 0.5], ["P", "4h", 0.1109, 0.6145, 0.5]], "relaxed_in": "r²SCAN+rVV10", "starting_structure": "a calculated one from the Materials Project"}, "ground_state": {"method": "r²SCAN+rVV10", "program": "our DFT code", "energy_above_hull_meV_per_atom": 23, "magnetic_order": "none"}, "notes_on_the_results": {"notes": ["Aligned by the mean electrostatic potential, HSE06's valence-band top lies 0.30 eV below r²SCAN+rVV10's, and its conduction-band bottom 0.17 eV above r²SCAN+rVV10's, whose gap is 1.41 eV with the supercell's settings. Unless it is said below, a deep level stays put while those edges move, so its depth changes by that edge's shift.", "The level (+1/−1) takes more than one electron at once (negative U), and there the charge 0 lies 0.11 eV higher.", "At a charge of +1, it has 1 P at 1.40 Å. At a charge of −1, it has 1 P at 1.46 Å.", "At a charge of −1 the defect can capture a hole from the valence-band top, which frees 1.29 eV. The atoms then move, by 2.0 amu^½ Å in mass-weighted distance, and give 0.28 eV to phonons, so the emission peaks at 1.01 eV. By the forces that set off that motion, the phonons' mean energy is 58 meV, and so the Huang–Rhys factor is 4.7. That makes the band 0.30 eV wide at half its height in the cold, and 0.33 eV at 300 K. The two states' parabolas cross 0.93 eV up, which is the classical barrier to capture without light. Any error in HSE06's gap passes into these energies. This capture is at the level (0/−1), 1.29 eV above the valence-band top and 0.59 eV below the conduction-band bottom. That isn't among the levels above, since the state at a charge of 0 misses being stable by 0.11 eV where it comes nearest. In that state, with one unpaired electron and 66% of the atoms' spin on two P, it has 1 P at 1.46 Å. Stiff modes rule the phonons' mean energy, so the Huang–Rhys factor is a lower bound. In our tests in GaN, this method's emission peaks were 0.15 to 0.9 eV too low.", "H is bonded at −1 as it is at +1, so it isn't a hydride there, and the two electrons are on the host.", "The remaining notes are on the crystal's structure and ground state.", "The crystal lies 23 meV per atom above another structure of this formula, a measured one (COD 8104412) in space group Pa-3, whose strongest bonds, judged by their lengths, form a three-dimensional network."]}, "run_times": {"this_property": ["Our DFT code, r²SCAN single point (24 atoms, 20 k-points): 10 s on 4 vCPUs (AMD EPYC).", "Our DFT code, r²SCAN single point (24 atoms, 84 k-points): 7 s on 16 vCPUs (AMD EPYC).", "Our DFT code, r²SCAN single point with band energies, 2 runs (24 atoms, 20 k-points): 8 s (bands at 24 k-points) and 10 s (bands at 43 k-points) on 16 vCPUs (AMD EPYC).", "Our DFT code, r²SCAN single point with band energies, 2 runs (24 atoms): 11 s (20 k-points, bands at 7 k-points) and 17 s (42 k-points, bands at 4 k-points) on 4 vCPUs.", "Our DFT code, HSE06 single point with band energies (24 atoms, 32 k-points, bands at 4 k-points): 3.3 min on 32 vCPUs (Intel Xeon).", "Our DFT code, r²SCAN DFPT Γ-point phonons, permittivity and Born charges with their ground state (24 atoms, 60 k-points, further k-points of its own for the field's response): 89 s on 16 vCPUs (AMD EPYC).", "pydefect, finite-size charge corrections, 14 runs: 2 to 3 s each on 4 vCPUs, summing to 36 s.", "Its runs, timed or not, include those on the perfect crystal, and any on an element, but not those behind its hull of competing phases."]}}